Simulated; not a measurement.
{"formula": "Sn2SiS4", "space_group": "P2_1/c", "property": "refractive index and optical absorption", "method": {"name": "r²SCAN+rVV10 by independent particles, moved to HSE06's gap, without excitons, local fields, phonons or spin–orbit coupling", "program": "dft", "known_error": "In our tests on 54 crystals with direct gaps over 1.2 eV, it missed the refractive index measured below the gap by 3% on average, while Abbe numbers were about a quarter too high, and absorption near the edge was often only half the measured."}, "notes": ["Local fields would lower the index and the absorption most for light polarised perpendicular to its chains.", "The onsets share the error of HSE06's gap. In our tests on 150 semiconductors to which it gave 1 to 4 eV, HSE06 missed the measured gap by 0.3 eV on average, and was up to about 1 eV too narrow in ionic ones.", "Coordinates of k are in the reciprocal axes of the conventional cell.", "The remaining notes are on the crystal's structure and ground state.", "The gap in r²SCAN+rVV10 is typically 20 to 30% too narrow, by our tests."], "structure": {"cell": {"a": 8.238, "b": 8.309, "c": 11.225, "beta": 117.19}, "sites": [["Sn", "4e", 0.0059, 0.2409, 0.3932], ["Sn", "4e", 0.4503, 0.1519, 0.6955], ["Si", "4e", 0.2946, 0.7152, 0.48], ["S", "4e", 0.0652, 0.6313, 0.9139], ["S", "4e", 0.2469, 0.5364, 0.599], ["S", "4e", 0.3037, 0.6199, 0.3058], ["S", "4e", 0.4516, 0.1792, 0.3961]], "relaxed_in": "r²SCAN+rVV10", "starting_structure": "a calculated one from the Materials Project"}, "values": {"refractive_index_at_long_wavelengths": 2.74, "electronic_permittivity": 7.5, "refractive_index_at_589_nm": 3.0, "refractive_index_at_589_nm_by_polarisation": {"along b": 2.94, "at 8° from a": 2.95, "nearly perpendicular to the ab plane": 3.11}, "birefringence_at_long_wavelengths": 0.125, "birefringence_at_589_nm": 0.174, "abbe_number": null, "onset_of_direct_absorption_at_1_per_μm_eV": 2.77, "onset_above_band_gap_eV": 0.19, "onset_of_direct_absorption_at_10_per_μm_eV": 3.15, "direct_absorption_at_589_nm_per_μm": 0, "efficiency_of_an_ideal_solar_cell_0.5_μm_thick_by_direct_absorption_percent": 7.2}, "ground_state": {"method": "r²SCAN+rVV10", "program": "dft", "energy_above_hull_meV_per_atom": 6, "magnetic_order": "none"}, "notes_on_the_results": {"notes": ["Every transition is moved up by 0.41 eV, which makes the least direct gap 2.70 eV, as in HSE06. The band gap in HSE06 is 2.58 eV, and without phonons nothing is absorbed between the two.", "The transition across r²SCAN+rVV10's least direct gap, at a point near k = (0.45, 0.25, 0.1), is weak: its Kane energy 2|p|²/m is 0.11 eV, as a mean over polarisations. The first transition at that point whose mean Kane energy is 1 eV or more lies 0.92 eV higher.", "Some polarisation reaches 1 per μm at 2.74 eV, and at 2.82 eV all of them do, a spread of 0.08 eV. The first polarisation lies nearly perpendicular to the ab plane and the last at 10° from a, 86° apart.", "Up to 10 eV, the mean ε₂, smoothed, has a peak of 13 at 4.5 eV.", "The mean index rises by 0.2634 from 656 to 486 nm, for an Abbe number of 7.6, which doesn't count, since the crystal absorbs at or near those wavelengths.", "Sunlight (AM1.5G) offers 5.3 mA/cm² above the band gap of 2.58 eV, of which a film 500 nm thick on a mirror, with no reflection at its front, absorbs 3.4 by direct transitions. With only the radiative loss of a perfect absorber with that gap, a film's efficiency would be 7.2%."]}, "run_times": {"this_property": ["HSE06 single point with band energies (28 atoms, 18 k-points, bands at 3 k-points): 39 s on 32 vCPUs (AMD EPYC).", "r²SCAN+rVV10 single point with independent-particle optics, 2 runs (28 atoms, 24 k-points): 20 s (1 k-point for the optics, 48 empty bands) and 14 min (125 empty bands) on 16 vCPUs (AMD EPYC).", "Together these used 4.2 vCPU-hours."]}}